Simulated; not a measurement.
{"material": "amorphous Si₉₅Al₅ oxynitride with 85% N", "family": "silicate glasses and oxynitrides", "design": {"base": "Si", "second": "Al", "second_percent": 5, "third": null, "third_percent": 0, "fourth": null, "fourth_percent": 0, "nitrogen": 85}, "nominal_atomic_percent": {"Al": 2.1, "N": 49.37, "O": 8.71, "Si": 39.82}, "method": "The learned potential PET-MAD-S 1.6 cooled 6 melts of about 99 atoms (starting temperature 3700 to 4200 K) at 81 to 93 K/ps, with its pressure corrected to DFT's, to 45% of their starting temperature, and then to 300 K in a few ps. r²SCAN+rVV10 then relaxed each glass's atoms and volume at 0 K. Springs kept the hot anions from pairing. So fast a quench leaves more disorder than a real glass has, and the composition may really crystallise or unmix. VASP then calculated the cells in r²SCAN+rVV10 at one k-point, without spin. A cell counts as relaxed if no force is over 0.15 eV/Å. A learned potential proposes how the ions follow a strain or a field, and directions in which it slides are pinned. That can leave one cell's modulus a fifth too high. The moduli are Voigt's averages, an upper bound. Neighbours are counted within 1.32 times the cation's usual distance to its three nearest anions, and their means are over the cations. The mean bond length averages each kind of bond's median. The formation energy is from the elements' crystals and molecules, whose runs had their own cutoff and k-meshes, with no correction. The electrons' responses are plain r²SCAN's. The spectrum is of independent electrons on a finer mesh, with the empty bands raised by HSE06's shift. Tauc's line is fitted where α is 30,000 to 200,000 per cm, and no gap is given where it ends well below the cells' lowest transitions. The index is at 633 nm, from ε∞ in a finite field, with that spectrum's dispersion.", "check_against_measurements": {"summary": "Against measurements on dense films and bulk glasses of oxides and oxynitrides, this method's mean error, and its root-mean-square error in a change, were: density 1% low and 5% (45 cases); Young's modulus 18% low and 21% (29 cases); index 1% high and 3% (34 cases); dielectric constant κ 3% low and 37% (76 cases); Tauc gap 13% low and 23% (31 cases, and 1 with no value). Over amorphous materials of all sorts, they were 1% high and 2% for 50 bond lengths, and 1% high and 13% for 53 coordination numbers. No formation energy or thermal conductivity was compared.", "properties": {"density": {"bar": "met", "least_change_taken_as_resolved": "12%"}, "Young's modulus": {"bar": "missed, with an error in a change of 21% (23% among films), against a bar of 11% and 64% for predicting no change", "least_change_taken_as_resolved": "26%"}, "refractive index": {"bar": "missed, with an error in a change of 4.1% among films, against a bar of 3.5% and 19% for predicting no change", "least_change_taken_as_resolved": "7%"}, "dielectric constant κ": {"bar": "missed, with an error in a change of 37% (45% among films), against a bar of 15% and 90% for predicting no change", "least_change_taken_as_resolved": "57%"}, "Tauc gap": {"bar": "missed, with an error in a change of 23%, against a bar of 9% and 39% for predicting no change", "least_change_taken_as_resolved": "26%"}, "mean bond length": {"bar": "missed, with an error in a change of 2.7% among films, against a bar of 2% and 22% for predicting no change", "least_change_taken_as_resolved": "4%"}, "mean coordination number": {"bar": "missed, with an error in a change of 13% (15% among films), against a bar of 10% and 69% for predicting no change", "least_change_taken_as_resolved": "17%"}}}, "density_g_per_cm3": {"mean": 2.964, "standard_error": 0.033, "cells": 6}, "youngs_modulus_gpa": {"mean": 229.093, "standard_error": 7.446, "cells": 6}, "refractive_index": {"mean": 1.963, "standard_error": 0.01, "cells": 4}, "static_dielectric_constant": {"mean": 8.006, "standard_error": 0.3, "cells": 4}, "tauc_gap_ev": {"mean": 4.477, "standard_error": 0.244, "cells": 4}, "mean_coordination": {"mean": 4.008, "standard_error": 0.016, "cells": 6}, "mean_bond_length_angstrom": {"mean": 1.735, "standard_error": 0.001, "cells": 6}, "formation_energy_ev_per_atom": {"mean": -1.321, "standard_error": 0.011, "cells": 6}, "reuss_lower_bound_on_youngs_modulus_gpa": 219.08, "neighbours": {"Al": {"N": {"number": 3.667, "median_distance_angstrom": 1.872}, "O": {"number": 0.417, "median_distance_angstrom": 1.934}}, "N": {"Al": {"number": 0.151, "median_distance_angstrom": 1.872}, "Si": {"number": 2.873, "median_distance_angstrom": 1.737}}, "O": {"Al": {"number": 0.096, "median_distance_angstrom": 1.934}, "Si": {"number": 2.038, "median_distance_angstrom": 1.646}}, "Si": {"N": {"number": 3.555, "median_distance_angstrom": 1.737}, "O": {"number": 0.449, "median_distance_angstrom": 1.646}}}, "spectrum": {"note": "Near and below the gap it includes the defect states that so fast a quench leaves.", "photon_energy_ev": [3.5, 4.0, 4.5, 5.0, 5.5, 6.0, 6.5, 7.0, 7.5], "epsilon_2": [0.0, 0.006, 0.056, 0.178, 0.325, 0.661, 1.177, 1.599, 2.178]}, "notes_on_the_results": {"remarks": ["HSE06's highest filled and lowest empty levels at Γ, which may be a defect's, lie 4.42, 3.88, 3.93, 4.66 eV apart in the cells. It puts the six levels on each side of the gap 0.92 eV further apart, on average, than r²SCAN does.", "Tauc's line is fitted to the cells' mean r²SCAN spectrum of independent electrons, raised by that much, where α is 30,000 to 200,000 cm⁻¹. α first reaches 10,000 cm⁻¹ at 4.70 eV and 100,000 cm⁻¹ at 6.15 eV.", "The cells' own indices are 1.991, 1.943, 1.957, 1.960, and those cells' mean density is 2.950 g/cm³."]}, "run_times": ["melt and quench on the learned potential PET-MAD-S 1.6 (with VASP's single points, to correct its pressure), 6 runs (98 to 100 atoms): 6,793 to 10,502 s each on 4 vCPUs (AMD EPYC).", "r²SCAN+rVV10 relaxation in VASP, 6 runs (98 to 100 atoms): 164 to 418 s each on 16 vCPUs (AMD EPYC, Intel Xeon).", "r²SCAN response to a field in VASP, 4 runs (98 to 100 atoms): 452 to 946 s each on 16 vCPUs (AMD EPYC, Intel Xeon).", "r²SCAN+rVV10 force constants in VASP, 4 runs (98 to 100 atoms): 332 to 549 s each on 16 vCPUs (AMD EPYC, Intel Xeon).", "r²SCAN+rVV10 elastic constants in VASP, 6 runs (98 to 100 atoms): 464 to 794 s each on 16 vCPUs (AMD EPYC, Intel Xeon).", "HSE06 levels in VASP, 4 runs (98 to 100 atoms): 92 to 122 s each on 16 vCPUs (AMD EPYC, Intel Xeon).", "r²SCAN optical spectrum in VASP, 4 runs (98 to 100 atoms): 408 to 471 s each on 16 vCPUs (AMD EPYC)."]}